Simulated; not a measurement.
{"formula": "Cs3Ba2NpO6", "space_group": "C2/m", "property": "relaxed structure and formation energy", "method": {"name": "r²SCAN", "program": "dft", "known_error": "On compounds of Pa to Cm in our tests, with or without rVV10, it missed over 50 measured formation enthalpies by 0.07 to 0.08 eV per atom and 147 volumes by 2.2% on average."}, "notes": ["A learned potential took the relaxation's first steps, and DFT finished it. No distortion of lower symmetry was looked for, except any that an order of spins or orbitals brings, so the crystal may be unstable against one.", "The hull is built from a list of measured and predicted phases of these elements, in the same method. Most of those were relaxed by a learned potential and then loosely by DFT, which in a few left the potential's cell as it was.", "In our tests the cohesive energies of Th to Cm missed by up to 1 eV per atom.", "A label such as Cs1 counts that element's sites, in the structure's order.", "The formation energy is relative to bcc Cs, bcc Ba, α-Np and O₂ molecules.", "Our list of phases has no other structure of this formula, so none was compared.", "A partly filled 5f shell has several states in r²SCAN, and a calculation can end in one that is up to 0.1 eV per atom above the lowest, with another gap and another ranking of the magnetic orders.", "The moments on neptunium are the spins alone, without the orbital moment, which opposes the spin and is usually as large or larger. The real moments on neptunium, and their order, may be quite different, or they may vanish.", "Neptunium has no stable isotope, so this crystal is radioactive.", "r²SCAN can choose the wrong magnetic order, or give one to a crystal that really has none."], "caution": "Some of these results are doubtful; see the notes after them.", "values": {"formation_energy_eV_per_atom": -2.551, "energy_above_hull_meV_per_atom": 0, "cohesive_energy_eV_per_atom": 4.85, "band_gap_eV": 1.06, "gap_is_direct": true, "least_direct_gap_eV": 1.06, "density_g_per_cm3": 6.39, "volume_Å3_per_atom": 21.79, "magnetic_order": "ferromagnetic", "kind_of_order_is_decided_in_this_method": false, "net_moment_μB_per_formula_unit": 2.0, "dimensions_of_bonding": 3, "is_polar": false, "nearest_neighbours_Å": {"Np–O": 2.15, "Ba–O": 2.7, "Cs–O": 2.99}, "neighbours": {"Cs1": "6 O (4 at 3.02 and 2 at 3.35 Å)", "Cs2": "6 O (2 at 2.99, 2 at 3.02 and 2 at 3.47 Å)", "Ba": "6 O (2 at 2.70, 2 at 2.71 and 2 at 2.75 Å)", "Np": "6 O (4 at 2.15 and 2 at 2.24 Å) [NpO₆ octahedron, angles 87 to 93°]", "O1": "1 Np at 2.24 Å, 2 Ba at 2.70 Å and 3 Cs (2 at 2.99 and 1 at 3.35 Å)", "O2": "1 Np at 2.15 Å, 2 Ba at 2.71 and 2.75 Å and 3 Cs (2 at 3.02 and 1 at 3.47 Å)"}, "shortest_distances_of_other_pairs_Å": {"Ba–Ba": 3.8, "Cs–Cs": 3.81, "Ba–Np": 3.84}, "lowest_mixture_of_other_formulas": [{"formula": "Cs4NpO5", "space_group": "I4/m", "share_of_atoms": 0.417, "formation_energy_eV_per_atom": -2.324, "structure_is_by_analogy": true}, {"formula": "CsBa2NpO5", "space_group": "Immm", "share_of_atoms": 0.375, "formation_energy_eV_per_atom": -2.964, "structure_is_from": "Alexandria"}, {"formula": "BaO", "space_group": "Fm-3m", "share_of_atoms": 0.167, "formation_energy_eV_per_atom": -2.759, "structure_is_from": "the Materials Project"}, {"formula": "Cs", "share_of_atoms": 0.042}], "energy_above_that_mixture_meV_per_atom": -12}, "structure": {"cell": {"a": 6.684, "b": 11.501, "c": 7.139, "beta": 107.63}, "sites": [["Cs", "2a", 0, 0, 0], ["Cs", "4g", 0, 0.3344, 0], ["Ba", "4h", 0, 0.165, 0.5], ["Np", "2d", 0, 0.5, 0.5], ["O", "4i", 0.2793, 0, 0.6816], ["O", "8j", 0.1946, 0.3654, 0.6727]], "relaxed_in": "r²SCAN", "before_relaxation": {"source": "a calculated one from the Alexandria database", "space_group": "C2/m", "cell": {"a": 6.725, "b": 11.642, "c": 7.227, "beta": 107.7}, "sites": [["Cs", "2a", 0, 0, 0], ["Cs", "4g", 0, 0.3357, 0], ["Ba", "4h", 0, 0.1662, 0.5], ["Np", "2d", 0, 0.5, 0.5], ["O", "4i", 0.2849, 0, 0.6802], ["O", "8j", 0.1932, 0.3651, 0.6733]]}}, "notes_on_the_results": {"notes": ["Through its 6 O, Ba shares edges with 3 Ba and 3 Np. Through its 6 O, Np shares edges with 6 Ba. That count leaves out Cs.", "The magnetic order is undecided, since the states that were compared may fill their orbitals differently.", "The band gap is direct, at a point near k = (0.58, 0, −0.53). Both edges of the gap belong to the majority spin. r²SCAN puts the filled 5f levels of neptunium too high and the empty ones too low, so the real gap may be much wider than r²SCAN's, as it was by 1.5 to 2 eV in our tests of three dioxides. Here k is in the reciprocal axes of the conventional cell.", "Its bands and formation energy have no values with spin–orbit coupling, since the further runs for that didn't find the crystal's gap again, even without the coupling. In r²SCAN their gaps are 0.92 eV with it and 1.01 eV without it, on their own k-mesh."]}, "run_times": {"relaxation_and_ground_state": ["The learned potential PET-OMat, first guess at the structure, which DFT may not use (12 atoms): 8 s on 4 vCPUs (AMD EPYC).", "r²SCAN single point, 10 runs: from 6 s (12 atoms, 3×3×3 k-mesh, light settings) to 50 s (12 atoms, 32 k-points, spin-polarised) on 4 vCPUs, summing to 3.8 min.", "r²SCAN single point, 12 runs (spin-polarised): from 11 s (24 atoms, 18 k-points, light settings) to 2.9 min (24 atoms, 108 k-points) on 16 vCPUs, summing to 14 min.", "r²SCAN relaxation, 3 runs (spin-polarised): from 42 s to 3.8 min (both of those: 24 atoms, 24 k-points, 6 steps) on 16 vCPUs, summing to 6.4 min.", "r²SCAN single point with band energies, 2 runs (12 atoms, 160 k-points, spin-polarised): 23 s (bands at 85 k-points) and 56 s (bands at 45 k-points) on 16 vCPUs.", "r²SCAN single point with band energies (12 atoms, 3×3×3 k-mesh, bands at 17 k-points, spin-polarised): 32 s on 4 vCPUs (Intel Xeon).", "r²SCAN+SOC single point with band energies, 2 runs (12 atoms, 3×3×3 k-mesh): 41 s (bands at 17 k-points) and 9.0 min (with a search for the band edges over many further k-points) on 16 vCPUs.", "Together these used 8.7 vCPU-hours."]}}